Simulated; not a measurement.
{"material": "amorphous Ta₀.₇Si₀.₃O₂.₃₅ on monolayer MoS₂", "family": "amorphous insulators on monolayer channels", "design": {"channel": "MoS2", "host": "Ta", "guest": "Si", "share": 0.3, "nitrogen": 0}, "what": "one cell of amorphous Ta₀.₇Si₀.₃O₂.₃₅", "formula": "Ta22O73Si9", "method": "Quenched from the melt with the learned potential PET-MAD, which also gave the vibrations, and relaxed with its cell in r²SCAN (our DFT code). The gap with vibrations is from one snapshot, so its difference from the gap at rest is noisy. A gap is at Γ. It passes over one filled level for every 20 anions, and up to as many empty ones that are spread over fewer than ten atoms. The optical permittivity is from r²SCAN in VASP.", "check_against_measurements": {"summary": "This method failed its check, against 20 barriers for holes by photoemission on MoS₂ and WS₂ of one or more layers. A change of insulator was 1.31 eV off (root mean square), where 0.5 was allowed and predicting no change gives 1.28. The values were 1.0 eV off, and the worst, one each of TiO₂ and ZnO, 2.5 eV. Three changes of channel on silica were 0.95 eV off, against 0.57. Six conduction edges by internal photoemission were from 0.4 eV too low to 1.4 eV too high. These figures are from before hydrogen was tethered to the anions in the melt. The channel's gap, which the barrier for electrons subtracts, is unchecked, as are the density, the permittivity and the bonds.", "properties": {}}, "caveats": ["By our own rule, a cell is partly crystallised if its cations' strongest Bragg peak is over half a perfect crystal's. Glassy ones have 0.15 to 0.4 of it, and some lie between.", "The hybrid's gaps of these glasses can miss those of real films by about 2 eV either way. Silica's is 9.9 eV against a measured 8.9 (Afanas'ev and Stesmans, 2000)."], "quench_ps": 13.8, "partly_crystallised": false, "density_g_cm3": 5.364, "optical_permittivity_zz": 3.342, "gap_ev": {"r2scan": 4.15, "hse06": 5.246, "dielectric_dependent_pbe0": 6.488, "dielectric_dependent_pbe0_with_vibrations": 6.288}, "cations": {"Si": {"anions_around": 4.0, "median_bond_angstrom": 1.626}, "Ta": {"anions_around": 5.455, "median_bond_angstrom": 1.941}}, "largest_force_left_ev_angstrom": 0.049, "structure_from_learned_potential": {"lattice_angstrom": [[11.844, 0.0, 0.0], [0.0, 11.844, 0.0], [0.0, 0.0, 11.844]], "sites_fractional": [["Si", 0.1949, 0.7953, 0.9443], ["O", 0.7912, 0.2033, 0.2987], ["O", 0.751, 0.7374, 0.8887], ["Si", 0.8205, 0.9037, 0.1412], ["O", 0.9005, 0.0843, 0.5982], ["O", 0.5859, 0.4086, 0.5974], ["O", 0.1406, 0.0111, 0.2228], ["O", 0.4615, 0.4445, 0.0623], ["O", 0.3021, 0.6624, 0.4047], ["O", 0.0069, 0.5833, 0.1472], ["O", 0.741, 0.5295, 0.8138], ["O", 0.8406, 0.2391, 0.0317], ["O", 0.5402, 0.5051, 0.791], ["O", 0.7305, 0.8892, 0.2405], ["Ta", 0.4415, 0.3206, 0.5375], ["Si", 0.2097, 0.0114, 0.1036], ["O", 0.7975, 0.6827, 0.5083], ["O", 0.4027, 0.4663, 0.4764], ["Si", 0.2072, 0.9043, 0.6949], ["Ta", 0.6358, 0.9458, 0.3618], ["O", 0.8334, 0.4092, 0.1765], ["Si", 0.3578, 0.3774, 0.816], ["Ta", 0.7461, 0.2694, 0.1691], ["O", 0.0903, 0.9776, 0.6947], ["O", 0.2152, 0.8496, 0.8196], ["O", 0.5451, 0.0169, 0.2457], ["O", 0.237, 0.3158, 0.8207], ["Ta", 0.4032, 0.5567, 0.3218], ["O", 0.4477, 0.2835, 0.8624], ["O", 0.8917, 0.8434, 0.6346], ["O", 0.0067, 0.1811, 0.183], ["O", 0.9212, 0.513, 0.5877], ["Ta", 0.491, 0.0885, 0.1131], ["Ta", 0.7874, 0.0968, 0.9566], ["O", 0.0544, 0.6931, 0.5255], ["O", 0.0831, 0.3349, 0.6396], ["O", 0.3986, 0.4054, 0.2677], ["O", 0.3851, 0.4014, 0.6804], ["Ta", 0.5327, 0.1543, 0.8214], ["Si", 0.6665, 0.3636, 0.491], ["O", 0.9665, 0.2828, 0.4572], ["Si", 0.8742, 0.5271, 0.8253], ["Ta", 0.4883, 0.5525, 0.6494], ["Ta", 0.4367, 0.0604, 0.594], ["O", 0.9777, 0.0738, 0.3771], ["O", 0.501, 0.2059, 0.6569], ["Ta", 0.9057, 0.7473, 0.9318], ["O", 0.9244, 0.9736, 0.1908], ["O", 0.4982, 0.0663, 0.9535], ["Ta", 0.0815, 0.526, 0.0055], ["Ta", 0.9204, 0.6842, 0.6009], ["Ta", 0.8619, 0.1564, 0.4596], ["Ta", 0.0221, 0.4214, 0.5144], ["O", 0.1626, 0.5052, 0.5212], ["O", 0.6113, 0.3507, 0.1974], ["O", 0.8748, 0.7921, 0.081], ["O", 0.954, 0.8681, 0.8491], ["O", 0.0496, 0.3667, 0.0179], ["O", 0.552, 0.6989, 0.7228], ["O", 0.1113, 0.5035, 0.8494], ["O", 0.6249, 0.7939, 0.4034], ["O", 0.3711, 0.6183, 0.1818], ["O", 0.9232, 0.6455, 0.7615], ["O", 0.3062, 0.9917, 0.6544], ["O", 0.5185, 0.0201, 0.7292], ["O", 0.3454, 0.0201, 0.1235], ["O", 0.9431, 0.0681, 0.9848], ["Ta", 0.9315, 0.9733, 0.7125], ["O", 0.3038, 0.7191, 0.972], ["O", 0.5253, 0.6477, 0.9734], ["O", 0.7518, 0.964, 0.0361], ["O", 0.5136, 0.9889, 0.4791], ["O", 0.5733, 0.6154, 0.5301], ["O", 0.7182, 0.4701, 0.4237], ["O", 0.6778, 0.1854, 0.8608], ["O", 0.2147, 0.8046, 0.6024], ["O", 0.168, 0.1241, 0.0342], ["O", 0.8198, 0.0361, 0.8097], ["O", 0.7434, 0.0317, 0.4333], ["O", 0.0328, 0.2122, 0.855], ["O", 0.9235, 0.4069, 0.796], ["O", 0.5597, 0.294, 0.4312], ["Ta", 0.0273, 0.2009, 0.0221], ["Ta", 0.0802, 0.3496, 0.7948], ["O", 0.552, 0.5922, 0.3087], ["O", 0.9109, 0.5729, 0.9521], ["O", 0.3494, 0.4962, 0.8815], ["O", 0.1807, 0.8981, 0.0335], ["Ta", 0.6216, 0.6381, 0.848], ["O", 0.3609, 0.1844, 0.5086], ["Ta", 0.3787, 0.5812, 0.0167], ["Ta", 0.9002, 0.5313, 0.2464], ["O", 0.7559, 0.2665, 0.5227], ["Si", 0.4783, 0.3613, 0.1652], ["O", 0.7913, 0.6372, 0.2845], ["O", 0.9912, 0.4884, 0.3647], ["O", 0.0825, 0.7109, 0.957], ["O", 0.223, 0.5247, 0.0609], ["Si", 0.0137, 0.0595, 0.2476], ["O", 0.4372, 0.2321, 0.1391], ["O", 0.6555, 0.1525, 0.0911], ["Ta", 0.2236, 0.6543, 0.5395], ["Ta", 0.6755, 0.6371, 0.4096], ["O", 0.3396, 0.6204, 0.6422]]}, "structure_after_r2scan": {"lattice_angstrom": [[11.898, 0.081, 0.196], [0.081, 11.739, 0.017], [0.196, 0.017, 11.975]], "sites_fractional": [["Si", 0.1917, 0.7929, 0.9418], ["O", 0.791, 0.2054, 0.2976], ["O", 0.7437, 0.7331, 0.895], ["Si", 0.8224, 0.9045, 0.1387], ["O", 0.8993, 0.0796, 0.5916], ["O", 0.5892, 0.4107, 0.5975], ["O", 0.1419, 0.0115, 0.2164], ["O", 0.4506, 0.436, 0.0667], ["O", 0.3059, 0.6708, 0.408], ["O", 0.0027, 0.5797, 0.1428], ["O", 0.7343, 0.5178, 0.8345], ["O", 0.8401, 0.242, 0.0286], ["O", 0.5397, 0.503, 0.7898], ["O", 0.7342, 0.8963, 0.2415], ["Ta", 0.4455, 0.324, 0.5409], ["Si", 0.2121, 0.0107, 0.0972], ["O", 0.8081, 0.6804, 0.498], ["O", 0.4116, 0.4758, 0.4832], ["Si", 0.2062, 0.9051, 0.6951], ["Ta", 0.6372, 0.9513, 0.3634], ["O", 0.8334, 0.4094, 0.1785], ["Si", 0.3576, 0.3772, 0.8162], ["Ta", 0.7472, 0.2707, 0.1693], ["O", 0.0864, 0.9744, 0.6932], ["O", 0.2117, 0.8457, 0.817], ["O", 0.5422, 0.0138, 0.2471], ["O", 0.2374, 0.3162, 0.8169], ["Ta", 0.4055, 0.5617, 0.3263], ["O", 0.4455, 0.2815, 0.8624], ["O", 0.8828, 0.8411, 0.6371], ["O", 0.0034, 0.1796, 0.1735], ["O", 0.9236, 0.5082, 0.5874], ["Ta", 0.4928, 0.0849, 0.1153], ["Ta", 0.786, 0.101, 0.9566], ["O", 0.0584, 0.694, 0.542], ["O", 0.0878, 0.3382, 0.637], ["O", 0.4044, 0.4062, 0.2791], ["O", 0.3883, 0.4043, 0.6826], ["Ta", 0.536, 0.154, 0.8222], ["Si", 0.6689, 0.3657, 0.4897], ["O", 0.9724, 0.2793, 0.4579], ["Si", 0.8673, 0.5213, 0.83], ["Ta", 0.4908, 0.5567, 0.6513], ["Ta", 0.4365, 0.0635, 0.5995], ["O", 0.9747, 0.0708, 0.3673], ["O", 0.505, 0.2074, 0.6571], ["Ta", 0.8976, 0.744, 0.9304], ["O", 0.9299, 0.9695, 0.1814], ["O", 0.5062, 0.0676, 0.9561], ["Ta", 0.0794, 0.5272, 0.9995], ["Ta", 0.9173, 0.6815, 0.6023], ["Ta", 0.8641, 0.1556, 0.4566], ["Ta", 0.027, 0.4207, 0.5096], ["O", 0.1665, 0.5065, 0.5115], ["O", 0.6108, 0.3531, 0.1949], ["O", 0.871, 0.7878, 0.08], ["O", 0.9456, 0.8629, 0.844], ["O", 0.0485, 0.366, 0.0085], ["O", 0.5504, 0.6998, 0.7299], ["O", 0.1111, 0.5063, 0.8438], ["O", 0.6313, 0.8, 0.409], ["O", 0.3698, 0.6144, 0.1849], ["O", 0.9072, 0.6399, 0.7607], ["O", 0.3043, 0.9963, 0.6615], ["O", 0.517, 0.02, 0.7317], ["O", 0.3466, 0.0179, 0.1174], ["O", 0.9421, 0.0683, 0.9792], ["Ta", 0.9279, 0.9715, 0.7097], ["O", 0.2995, 0.7158, 0.9719], ["O", 0.5191, 0.642, 0.9777], ["O", 0.7558, 0.9642, 0.0345], ["O", 0.5143, 0.9941, 0.4827], ["O", 0.5837, 0.6203, 0.537], ["O", 0.7194, 0.4721, 0.4194], ["O", 0.6782, 0.1895, 0.8608], ["O", 0.2199, 0.8084, 0.6001], ["O", 0.1698, 0.123, 0.0267], ["O", 0.8207, 0.0407, 0.8086], ["O", 0.7426, 0.0358, 0.4331], ["O", 0.0377, 0.2086, 0.8485], ["O", 0.9235, 0.4034, 0.7965], ["O", 0.5644, 0.296, 0.4328], ["Ta", 0.0282, 0.1987, 0.0134], ["Ta", 0.0817, 0.35, 0.7907], ["O", 0.5515, 0.6042, 0.315], ["O", 0.9094, 0.57, 0.9513], ["O", 0.3496, 0.4943, 0.8851], ["O", 0.1805, 0.898, 0.0289], ["Ta", 0.6162, 0.6338, 0.853], ["O", 0.3616, 0.1908, 0.5172], ["Ta", 0.372, 0.5766, 0.022], ["Ta", 0.899, 0.5309, 0.2471], ["O", 0.7593, 0.269, 0.5203], ["Si", 0.4771, 0.359, 0.1716], ["O", 0.7896, 0.6413, 0.2796], ["O", 0.9886, 0.4902, 0.3648], ["O", 0.0788, 0.71, 0.9552], ["O", 0.2164, 0.5234, 0.0618], ["Si", 0.0131, 0.0581, 0.2386], ["O", 0.4386, 0.2276, 0.1518], ["O", 0.6575, 0.1522, 0.0924], ["Ta", 0.2273, 0.6549, 0.543], ["Ta", 0.6798, 0.641, 0.41], ["O", 0.3395, 0.6216, 0.6455]]}, "run_times": ["r²SCAN and HSE06 on the channel in our DFT code, 2 runs (3 to 12 atoms): 8 to 30 s each on 16 vCPUs (AMD EPYC, Intel Xeon).", "melt, quench and vibrations of the glass with PET-MAD, 6 runs (104 atoms): 1,249 to 1,874 s each on 4 vCPUs (AMD EPYC, Intel Xeon).", "r²SCAN relaxation of the glass in our DFT code, 6 runs (104 atoms): 142 to 403 s each on 16 vCPUs (AMD EPYC, Intel Xeon).", "levels of the glass in our DFT code, once with HSE06 and twice with dielectric-dependent PBE0, 6 runs (104 atoms): 232 to 567 s each on 16 vCPUs (AMD EPYC, Intel Xeon).", "melt and quench of the film with PET-MAD, 16 runs (126 atoms): 1,244 to 2,056 s each on 4 vCPUs (AMD EPYC, Intel Xeon).", "relaxation of the sheet on the film with PET-MAD and D3, 16 runs (162 atoms): 260 to 736 s each on 4 vCPUs (AMD EPYC, Intel Xeon).", "r²SCAN+rVV10 relaxation of the stack in our DFT code, 16 runs (162 atoms): 72 to 241 s each on 16 vCPUs (AMD EPYC, Intel Xeon)."]}